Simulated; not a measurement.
{"formula": "Ca2Ni4CuGe3", "space_group": "P-4m2", "property": "optical response and colour of a metal", "method": {"name": "r²SCAN", "program": "dft", "known_error": "In our tests on 21 metals, its reflectance near 633 nm missed the measured one by 4 percentage points in the median, but by 19 to 28 in copper, TiN and AuAl₂, and in an earlier test by 38 in VN."}, "notes": ["The spectrum is that of independent particles, without local fields or spin–orbit coupling. The free electrons' damping isn't calculated, but taken as 0.1 eV. The transitions between bands are smeared by 0.1 eV, and their lifetimes, which would smooth peaks and dips, are left out.", "A reflectance is a flat surface's at normal incidence, and the colour is that of its mirror reflection in daylight. They and ε are means over polarisations. The film is free-standing and has that mean ε, and the sunlight is AM1.5G. The sphere is far smaller than the wavelength, and a value for a range is a mean over photon energy.", "The lowest plasmon is taken as the first energy at which ε₁ rises through zero with an ε₂ under 2, or under 5 if that zero is sharp. The strongest peak of energy loss can lie far higher. Over 8 eV ε₁ often grazes zero, so the plasmon can be many eV wide, and another zero could have counted. Its energy hasn't been tested against measurement."], "values": {"unscreened_plasma_energy_of_free_electrons_eV": 4.7, "least_unscreened_plasma_energy_over_polarisations_eV": 3.81, "polarisation_of_plasmon_and_onset": "across c", "lowest_plasmon_eV": 14.58, "interband_onset_eV": null, "reflectance_percent": {"450 nm": 53, "550 nm": 56, "633 nm": 61, "650 nm": 62}, "permittivity_at_633_nm": {"ε1": -7.2, "ε2": 14}, "interband_ε2": {"0.5 eV": 63, "0.75 eV": 40, "1 eV": 29, "1.25 eV": 20, "1.5 eV": 16, "2 eV": 13, "3 eV": 7.4, "5 eV": 5.9}, "plasmonic_quality_−ε1/ε2_at_633_nm": 0.52, "colour_CIELAB": {"L*": 80, "a*": 2, "b*": 4, "C*": 4}, "sunlight_absorbed_by_an_opaque_piece_percent": 36, "daylight_through_a_10_nm_film_percent": 34, "width_of_hyperbolic_range_eV": 0.0, "absorption_of_a_small_sphere_in_water_um2_per_um3": {"400 to 700 nm": 26, "700 to 1350 nm": 6.2}, "mean_interband_ε2_from_800_to_2500_nm": 31}, "structure": {"cell": {"a": 4.04, "c": 9.698}, "sites": [["Ca", "2g", 0, 0.5, 0.2528], ["Ni", "1a", 0, 0, 0], ["Ni", "1b", 0.5, 0.5, 0], ["Ni", "2g", 0, 0.5, 0.6302], ["Cu", "1c", 0.5, 0.5, 0.5], ["Ge", "1d", 0, 0, 0.5], ["Ge", "2g", 0, 0.5, 0.8726]], "relaxed_in": "r²SCAN", "starting_structure": "a calculated one from the Alexandria database"}, "ground_state": {"method": "r²SCAN", "program": "dft", "energy_above_hull_meV_per_atom": 24, "magnetic_order": "none"}, "notes_on_the_results": {"notes": ["The free electrons' plasma energy is 4.70 eV (5.1 across c and 3.8 along c). The plasmon is given for light polarised across c, where the crystal conducts best. That polarisation's ε₁ first rises through zero at 4.10 eV, but with an ε₂ of 4.7 that is too damped to count as a plasmon. With such a loss a zero counts only if its width is under a fifth of its energy, and this one's width is 1.88 eV. The lowest zero that is sharp, or has little loss, is the plasmon at 14.58 eV.", "Up to 8 eV, the mean ε₂ of the transitions between bands has a local peak of 6.8 at 4.7 eV. For light polarised across c, the ε₂ of the transitions between bands is already over 1 at 0.3 eV, the lowest energy that is looked at, so no onset is given. A clear window, in which it stays under 1 just above the plasmon, is looked for only where the plasmon lies under 5 eV.", "At 633 nm, depending on the polarisation, it reflects 58% across c and 68% along c, a contrast of 10 points.", "Between 0.5 and 5 eV, a small sphere of it in water absorbs with its most prominent peak at 3.76 eV, where its cross-section for each volume is 58 μm² per μm³ and ε is −1.7 + 5.4i for the polarisation that absorbs most. By 5 eV that cross-section has risen further, to 71. The sphere's plasmon needs ε₁ near −3.5 and a small ε₂.", "From 3.13 eV to 4.10 eV, ε₁ is negative for one polarisation and positive for another, and that is the widest of several such stretches. But to count as hyperbolic it has to be larger in size than ε₂ in both, and no such range is 0.05 eV wide. Within that stretch it comes nearest at 3.80 eV, where ε is −1.5 + 5.2i across c and 1.6 + 5.7i along c."]}, "run_times": {"this_property": ["r²SCAN single point with independent-particle optics (10 atoms, 384 k-points, 192-point k-mesh for the optics, 159 bands, k·p interpolation between the k-points): 73 s on 4 vCPUs (AMD EPYC)."]}}